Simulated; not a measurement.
{"film": "amorphous In–Ga–Zn oxide (In:Ga:Zn = 3:1:1)", "defect": "one Cl in place of an O", "method": "Plane-wave PAW DFT in our DFT code, at the one k-point (¼, ¼, ¼) and at the film's own fixed lattice. r²SCAN found the structures, with the middle of a smooth cutoff at 330 eV in the searches and then at 540 eV. HSE06, DD-PBE0 and HISS are single points at those structures, at 510 eV. DD-PBE0 has 1/ε∞ = 0.26 of exact exchange, by the film's calculated ε∞, and HISS is a double range-separated hybrid. An even number of electrons was relaxed without spin, and then tested for a lower magnetic state in r²SCAN, but not in the hybrids. \"HSE06, relaxed\" is no single point, but has each structure converged again in HSE06. At each charge DFT relaxed starting structures about the site. Where a first round of those gave a form of the wanted sort, with an even number of electrons, a learned potential proposed more. The lowest form of that sort was taken, which needn't be the lowest in the cell. Where hops were searched, it then settled, step by step, into any lower minimum that it reaches with its charge kept, either over less than 0.2 eV or, if that minimum is no hop away, by a way no higher than its lowest hop. The film wasn't annealed about it. At +1 it's the ion Cl⁻ at the chosen O's site, or within 2.5 Å of it. At −1, r²SCAN searched for a form that traps two further electrons on metals, of which one lies within 4.2 Å of that site or of the ion. Where there is none, or the level (+1/−1) lies over the conduction edge, it's a shallow donor as far as this search shows, and any such trap is at most metastable. Its starts had the ion at or beside its site, so that form and level are for an ion that has had no time to diffuse away. Parting into a neutral vacancy and a distant ion is often lower, and is estimated apart, where both were calculated. That adds the vacancy's formation energy to that of the added ion that is its cell's lowest in r²SCAN, with no interaction or barrier. Charge 0 wasn't searched, since all three traps of one electron that we tested gave it to the band in a larger cell. A formation energy has the Fermi level at the same method's conduction edge, counts Cl from ½Cl₂ and O from ½O₂ at rest, and has Kumagai and Oba's correction for a charge's images. A level (q/q′) is the Fermi level at which those charges' lowest forms tie. Unless they say otherwise, levels are counted from the same method's conduction edge in the perfect cell, with its atoms at rest, so a positive one is in the band. The valence edge is that cell's highest filled level, and a level under it means that the holes would rather be in the band. Two charges' forms may lie at different places, and what is calculated from both then includes the energy of that move. A site that has no such form, as one that traps nothing, has no value. Two sites that lead to one form count once. Each quantity is over the sites that have it in all the methods shown, if there are at least four, and a method that lacks over a fifth of its sites isn't shown. Any groups are by the metals about the defect's anion, or for a level or a filling about the O that was taken out.", "film's_making": "The film is modelled by 8 cubic, periodic and stoichiometric cells of 168 atoms, with no surface and no hydrogen of their own. A learned potential cooled each from a melt, at 10 K/ps from 1,900 to 700 K, at no pressure. r²SCAN relaxed the cells to zero pressure, though a cube keeps a shear stress of about 1 GPa, and aged them: it put a vacancy (neutral, and +2) or a proton at each O, or a hydride beside each metal atom, relaxed, undid that and relaxed again, and kept any form that was over 0.04 eV lower with no O–O or metal–metal bond. A wider search can still find lower ones. A sputtered or ALD film isn't made so, and its structure may differ.", "known_errors": {"levels": "At 30 sites of ten such defects in three compositions, r²SCAN's search was repeated with up to twice the starts and other random shakes. Of their 55 forms, 51 kept their energy within 0.05 eV. The other four differed by 0.3 to 0.5 eV (20 to 35% of r²SCAN's mean gap), two each way, so a search can miss a lower form. The two that fell were among the five traps beside F or Cl, so the level (+1/−1) may well be too high, there by 0.15 eV. In cells four times as large, relaxed again in r²SCAN at the lower cutoff and with no new search, 55 formation energies moved by 0.13 eV, and 39 levels by 0.12 (root mean squares; both about 9% of that gap). Those of charged added O, of two holes and of two trapped electrons moved by up to 0.5. At the same structures, 16 r²SCAN levels differed in VASP by 0.04 eV, and 47 formation energies by 0.08 (root mean squares; 3 and 6% of that gap). At 15 sites this defect's formation energy at +1 was higher there, by 0.13 eV (9%) on average, for a reason that we haven't traced. From each method's conduction edge, 27 two-electron levels of added O, and of N, F or Cl in an O's place, lay on average 0.60 eV higher in r²SCAN than in the RPA with G₀W₀'s edge, and 0.42 higher in HSE06 (20 and 14% of G₀W₀'s gap). DD-PBE0's and HISS's differed from the RPA's by 2 and 4% of it (root mean squares)."}, "lab_check": {"levels": "No energy or level of this defect in an amorphous film was compared with a measurement, so those and their trends with composition are unchecked. In crystals, the enthalpies of making ZnCl₂, GaCl₃ and InCl₃ from their metals' oxides and Cl₂, with O₂ given off, were compared with measured ones, at 298 K and with r²SCAN's harmonic modes. HSE06's were 0.06 eV off for each Cl (a root mean square; 25% of these small enthalpies), within our bar of 0.2 eV, r²SCAN's 28%, DD-PBE0's 24% and HISS's 9%. HSE06's changes between metals were off by 12% of the measured changes, within our bar of 50%. None has dispersion, which would lower these open crystals, so errors may cancel there. HSE06's gap of amorphous InGaZnO₄ is 21% under measured ones, and DD-PBE0's and HISS's are 8 to 9% over."}, "density_g/cm³": 6.27, "sites": "8 in 8 cells, each an O that was chosen at random, apart from its cell's others", "of_which_had_their_hops_searched,_and_so_could_settle_lower": 8, "mean_gap_eV": {"r²SCAN": 1.16, "HSE06": 2.22, "DD-PBE0": 3.0, "HISS": 3.12, "HSE06, relaxed": 2.3}, "sites_with_a_form_from_r²SCAN's_search,_by_charge": {"+1": 8, "−1": 5}, "sites_with_no_trap_for_further_electrons_at_the_defect_in_r²SCAN,_which_alone_searched_them": 3, "sites_with_both_even_charges,_by_the_stablest_at_the_conduction_edge": {"r²SCAN": {"+1": 5}, "HSE06": {"+1": 5}, "DD-PBE0": {"+1": 5}, "HISS": {"+1": 5}, "HSE06, relaxed": {"+1": 5}}, "the level (+1/−1) from the conduction edge, in eV": {"sites": 5, "mean": {"r²SCAN": 1.24, "HSE06": 1.13, "DD-PBE0": 0.81, "HISS": 0.95, "HSE06, relaxed": 1.09}, "standard_deviation": {"r²SCAN": 0.37, "HSE06": 0.37, "DD-PBE0": 0.38, "HISS": 0.37, "HSE06, relaxed": 0.37}, "least": {"r²SCAN": 0.77, "HSE06": 0.69, "DD-PBE0": 0.36, "HISS": 0.53, "HSE06, relaxed": 0.66}, "most": {"r²SCAN": 1.71, "HSE06": 1.6, "DD-PBE0": 1.28, "HISS": 1.41, "HSE06, relaxed": 1.57}, "note": "It leaves out the 3 at which r²SCAN found no trap. At 4 of the 5 the trap is shallow in r²SCAN, and a larger cell may not hold it."}, "the formation energy at charge +1, in eV": {"sites": 8, "mean": {"r²SCAN": 1.06, "HSE06": 1.27, "DD-PBE0": 1.6, "HISS": 1.65, "HSE06, relaxed": 1.31}, "standard_deviation": {"r²SCAN": 0.66, "HSE06": 0.69, "DD-PBE0": 0.7, "HISS": 0.81, "HSE06, relaxed": 0.7}, "least": {"r²SCAN": 0.48, "HSE06": 0.66, "DD-PBE0": 0.96, "HISS": 0.84, "HSE06, relaxed": 0.69}, "most": {"r²SCAN": 2.34, "HSE06": 2.55, "DD-PBE0": 2.89, "HISS": 3.04, "HSE06, relaxed": 2.61}, "note": "At 3 of the 8 sites r²SCAN found no trap for further electrons at the defect."}, "the formation energy at charge −1, in eV": {"sites": 5, "mean": {"r²SCAN": 3.34, "HSE06": 3.3, "DD-PBE0": 2.97, "HISS": 3.22, "HSE06, relaxed": 3.25}, "standard_deviation": {"r²SCAN": 0.75, "HSE06": 0.84, "DD-PBE0": 0.85, "HISS": 1.0, "HSE06, relaxed": 0.82}, "least": {"r²SCAN": 2.29, "HSE06": 2.16, "DD-PBE0": 1.81, "HISS": 1.9, "HSE06, relaxed": 2.14}, "most": {"r²SCAN": 4.09, "HSE06": 4.18, "DD-PBE0": 3.88, "HISS": 4.41, "HSE06, relaxed": 4.12}, "note": "Those that have it needn't be typical. At 3 of the 8 sites r²SCAN found no trap for further electrons at the defect. At 4 of the 5 the trap is shallow in r²SCAN, and a larger cell may not hold it."}, "the Fermi level at which the ion at charge +1 would take two electrons and part into a neutral vacancy and a distant ion, from the conduction edge, in eV": {"sites": 8, "mean": {"r²SCAN": 0.95, "HSE06": 0.79, "DD-PBE0": 0.46, "HISS": 0.51, "HSE06, relaxed": 0.74}, "standard_deviation": {"r²SCAN": 0.36, "HSE06": 0.33, "DD-PBE0": 0.33, "HISS": 0.34, "HSE06, relaxed": 0.33}, "least": {"r²SCAN": 0.49, "HSE06": 0.42, "DD-PBE0": 0.09, "HISS": 0.06, "HSE06, relaxed": 0.38}, "most": {"r²SCAN": 1.48, "HSE06": 1.26, "DD-PBE0": 0.93, "HISS": 0.99, "HSE06, relaxed": 1.21}, "note": "At 2 of the 8 the vacancy is shallow in r²SCAN."}, "the energy of filling the same site's vacancy from ½Cl₂, from charge 0 to +1, with electrons at the conduction edge, in eV": {"sites": 8, "mean": {"r²SCAN": -2.54, "HSE06": -2.08, "DD-PBE0": -1.79, "HISS": -2.11, "HSE06, relaxed": -2.03}, "standard_deviation": {"r²SCAN": 0.57, "HSE06": 0.54, "DD-PBE0": 0.55, "HISS": 0.59, "HSE06, relaxed": 0.54}, "least": {"r²SCAN": -3.35, "HSE06": -2.82, "DD-PBE0": -2.54, "HISS": -2.94, "HSE06, relaxed": -2.79}, "most": {"r²SCAN": -1.72, "HSE06": -1.16, "DD-PBE0": -0.84, "HISS": -0.97, "HSE06, relaxed": -1.09}}, "the energy of filling the same site's vacancy from ½Cl₂, from charge +2 to +1, with electrons at the conduction edge, in eV": {"sites": 7, "mean": {"r²SCAN": -1.83, "HSE06": -1.7, "DD-PBE0": -2.08, "HISS": -2.32, "HSE06, relaxed": -1.73}, "standard_deviation": {"r²SCAN": 0.62, "HSE06": 0.64, "DD-PBE0": 0.65, "HISS": 0.7, "HSE06, relaxed": 0.64}, "least": {"r²SCAN": -2.48, "HSE06": -2.27, "DD-PBE0": -2.66, "HISS": -2.98, "HSE06, relaxed": -2.29}, "most": {"r²SCAN": -0.64, "HSE06": -0.42, "DD-PBE0": -0.79, "HISS": -0.89, "HSE06, relaxed": -0.46}}}